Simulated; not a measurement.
{"material": "amorphous Ge₃₃Sb₂₀Se₄₇", "family": "infrared chalcogenide glasses", "design": {"base": "Se", "second": "Sb", "second_percent": 20, "third": "Ge", "third_percent": 33, "fourth": null, "fourth_percent": 0}, "nominal_atomic_percent": {"Ge": 33.0, "Sb": 20.0, "Se": 47.0}, "method": "One cell of this glass, which learned potentials quenched from the melt and DFT then relaxed. One cell's values scatter about the glass's. The melts were cooled under a load, which was chosen to bring six trial glasses near their measured densities. So fast a quench leaves more disorder than a real glass has, and the composition may really crystallise or unmix. VASP then calculated the cells in r²SCAN+rVV10 at one k-point, without spin. A cell counts as relaxed if no force is over 0.15 eV/Å. A learned potential proposes how the ions follow a strain or a field, and directions in which it slides are pinned. That can leave one cell's modulus a fifth too high. The moduli are Voigt's averages, an upper bound. Neighbours are counted within 0.4 Å of the sum of their covalent radii but not across four-membered rings, and their means are over the atoms. The mean bond length averages each kind of bond's median. The formation energy is from the elements' crystals and molecules, whose runs had their own cutoff and k-meshes, with no correction. The electrons' responses are plain r²SCAN's. The spectrum is of independent electrons on a finer mesh, with the empty bands raised by HSE06's shift. Tauc's line is fitted where α is 100,000 to 400,000 per cm. The index is at 1550 nm, from that spectrum alone. The index leaves out the defects' absorption, below the Tauc gap or under 0.25 eV in r²SCAN. A nearly gapless cell's index can be a fifth from the others'.", "check_against_measurements": {"summary": "Against measurements on chalcogenide films and glasses, this method's mean error, and its root-mean-square error in a change, were: density 3% low and 4% (32 cases, and 1 with no value); Young's modulus 14% low and 20% (32 cases); index 7% high and 11% (18 cases); dielectric constant κ 4% high and 24% (8 cases, and 2 with no value); Tauc gap 22% low and 29% (27 cases). Over amorphous materials of all sorts, they were 1% high and 2% for 50 bond lengths, and 1% high and 13% for 53 coordination numbers. Between like materials the Tauc gap did no better than predicting no change. There were too few cases to judge dielectric constant κ. No formation energy or thermal conductivity was compared.", "properties": {"density": {"bar": "met", "least_change_taken_as_resolved": "10%"}, "Young's modulus": {"bar": "missed, with an error in a change of 20%, against a bar of 13% and 44% for predicting no change", "least_change_taken_as_resolved": "22%"}, "refractive index": {"bar": "missed, with an error in a change of 11%, against a bar of 3.5% and 22% for predicting no change", "least_change_taken_as_resolved": "13%"}, "mean bond length": {"bar": "missed, with an error in a change of 2.7% among films, against a bar of 2% and 22% for predicting no change", "least_change_taken_as_resolved": "4%"}, "mean coordination number": {"bar": "missed, with an error in a change of 13% (15% among films), against a bar of 10% and 69% for predicting no change", "least_change_taken_as_resolved": "17%"}}, "failed": {"Tauc gap, between like materials": "an error in a change of 29%, against a bar of 9% and 24% for predicting no change"}}, "atoms_in_the_cell": {"Ge": 33, "Sb": 20, "Se": 47}, "density_g_per_cm3": 4.964, "youngs_modulus_gpa": 25.291, "mean_coordination": 2.92, "mean_bond_length_angstrom": 2.552, "formation_energy_ev_per_atom": -0.101, "static_dielectric_constant": 19.86, "refractive_index": 3.539, "tauc_gap_ev": 0.907, "bulk_modulus_gpa": 18.335, "shear_modulus_gpa": 9.956, "electronic_dielectric_constant": 11.026, "hse06_gap_between_levels_at_gamma_ev": 1.259, "failures": [], "structure_from_the_learned_potential": {"cubic_cell_side_angstrom": 14.122, "positions_angstrom": {"Ge": [[3.653, 1.13, 13.616], [6.276, 4.946, 4.884], [12.078, 3.73, 12.772], [13.947, 3.408, 0.322], [7.671, 10.438, 3.567], [7.479, 4.749, 11.654], [1.421, 4.464, 4.427], [9.995, 9.703, 6.116], [7.811, 2.922, 7.906], [11.568, 11.206, 0.732], [0.13, 1.276, 11.305], [7.301, 13.665, 9.561], [13.655, 7.435, 10.248], [6.975, 12.569, 12.674], [1.31, 6.891, 4.693], [13.816, 10.328, 13.054], [4.109, 7.21, 12.924], [3.599, 7.348, 5.317], [4.738, 7.83, 10.606], [9.075, 13.72, 7.827], [12.517, 12.971, 7.11], [9.346, 12.151, 5.976], [6.612, 6.858, 7.87], [3.476, 11.508, 5.364], [6.282, 9.266, 13.325], [1.258, 12.399, 12.881], [9.869, 10.119, 2.289], [9.227, 6.296, 10.693], [10.253, 3.542, 2.578], [4.842, 12.362, 11.251], [12.198, 5.768, 11.329], [1.597, 5.072, 0.949], [13.199, 4.227, 3.678]], "Sb": [[3.039, 9.065, 8.855], [4.849, 9.372, 6.657], [3.754, 9.637, 14.052], [1.324, 6.613, 8.422], [1.794, 13.708, 8.192], [3.31, 3.878, 2.601], [4.394, 12.211, 2.95], [1.119, 0.843, 4.174], [10.864, 7.553, 7.668], [0.133, 3.78, 8.2], [14.048, 12.407, 3.138], [6.798, 2.725, 2.375], [2.407, 3.262, 6.523], [9.48, 1.004, 0.009], [6.107, 1.737, 10.629], [9.652, 3.898, 13.761], [1.595, 7.569, 2.108], [0.406, 11.172, 7.63], [2.567, 5.085, 12.607], [10.466, 6.924, 3.616]], "Se": [[6.513, 9.424, 10.971], [12.539, 13.346, 1.033], [8.645, 8.07, 9.046], [5.481, 12.18, 8.951], [13.893, 7.38, 6.488], [8.117, 4.957, 2.855], [10.615, 7.207, 12.389], [7.432, 12.553, 4.615], [2.886, 1.251, 2.329], [4.478, 3.435, 13.219], [1.012, 1.404, 13.56], [8.711, 12.516, 11.118], [8.047, 5.068, 6.802], [12.532, 6.07, 2.232], [13.848, 0.879, 7.195], [5.506, 9.795, 2.802], [6.346, 6.922, 13.85], [11.061, 13.122, 8.997], [11.495, 10.766, 12.515], [5.676, 5.696, 9.848], [3.129, 13.884, 5.867], [7.735, 10.935, 0.122], [0.738, 8.327, 12.087], [11.993, 1.871, 11.291], [11.294, 13.257, 5.055], [1.584, 2.702, 10.054], [2.105, 11.683, 1.787], [8.021, 8.69, 5.196], [8.615, 2.911, 10.163], [9.49, 7.961, 1.423], [9.041, 1.247, 2.651], [9.342, 1.646, 6.642], [12.117, 9.054, 9.382], [6.004, 2.489, 4.791], [4.151, 5.387, 6.671], [11.476, 9.526, 4.126], [1.21, 10.695, 5.201], [6.836, 0.593, 13.702], [0.086, 13.106, 10.712], [3.68, 0.32, 11.126], [11.365, 3.9, 5.067], [10.937, 5.112, 9.376], [5.578, 2.174, 8.04], [3.046, 10.802, 11.739], [13.021, 2.286, 2.237], [4.079, 6.861, 2.963], [13.341, 9.645, 1.214]]}}, "structure_relaxed_by_dft": {"cubic_cell_side_angstrom": 14.192, "positions_angstrom": {"Ge": [[3.565, 1.263, 0.07], [6.443, 5.116, 4.864], [12.128, 3.759, 12.945], [13.959, 3.495, 0.474], [7.84, 10.605, 3.64], [7.276, 4.951, 11.681], [1.512, 4.522, 4.448], [9.981, 9.811, 6.386], [7.825, 3.022, 8.054], [11.295, 11.482, 14.13], [0.237, 1.521, 11.355], [7.473, 13.8, 9.636], [13.693, 7.177, 10.24], [7.098, 12.527, 12.674], [1.373, 6.923, 4.88], [14.001, 10.393, 12.712], [4.024, 7.217, 12.886], [3.711, 7.646, 5.147], [4.666, 7.959, 10.575], [9.253, 13.916, 7.915], [12.427, 12.159, 7.123], [9.315, 12.288, 6.097], [6.496, 6.887, 7.737], [3.455, 11.505, 5.418], [6.201, 9.272, 13.384], [1.362, 12.485, 12.876], [10.171, 10.668, 2.511], [9.122, 6.492, 10.823], [10.087, 3.795, 2.387], [5.015, 12.338, 11.227], [12.129, 5.818, 11.543], [1.566, 5.164, 1.008], [13.328, 4.371, 3.781]], "Sb": [[3.108, 8.605, 8.406], [5.055, 9.629, 6.527], [3.625, 9.59, 14.075], [0.901, 5.822, 8.333], [2.054, 13.704, 8.717], [3.453, 4.169, 2.637], [4.461, 12.191, 3.043], [1.264, 0.411, 4.999], [10.837, 7.462, 7.75], [13.52, 3.402, 7.727], [13.902, 11.829, 2.348], [6.69, 2.648, 2.4], [1.864, 2.881, 6.429], [9.498, 0.854, 0.077], [6.09, 1.692, 10.74], [9.621, 3.749, 13.841], [1.124, 7.563, 2.262], [1.23, 10.839, 8.367], [2.63, 4.962, 12.718], [10.418, 7.275, 3.784]], "Se": [[6.521, 9.426, 11.035], [12.939, 13.337, 0.521], [8.741, 8.205, 9.142], [5.795, 12.19, 8.949], [14.01, 7.474, 6.587], [7.75, 4.98, 2.242], [10.549, 7.252, 12.615], [7.256, 12.564, 4.932], [2.951, 1.612, 2.471], [4.558, 3.511, 13.639], [1.019, 1.611, 13.667], [8.909, 12.657, 11.198], [8.136, 5.131, 6.925], [12.571, 6.254, 2.4], [13.991, 14.171, 7.185], [5.708, 9.889, 2.773], [6.285, 6.92, 13.835], [11.252, 13.385, 9.016], [11.903, 10.862, 11.8], [5.578, 5.788, 9.825], [3.552, 13.828, 6.138], [7.804, 10.819, 0.007], [0.858, 8.29, 11.884], [12.104, 1.887, 11.48], [11.289, 13.157, 5.076], [1.477, 2.803, 9.919], [2.264, 12.232, 1.583], [8.114, 8.73, 5.234], [8.58, 2.997, 10.325], [9.623, 8.396, 1.613], [9.083, 1.351, 2.645], [9.385, 1.81, 6.763], [12.387, 8.901, 9.236], [6.07, 2.673, 4.896], [4.406, 5.678, 6.411], [11.573, 9.588, 4.456], [1.209, 10.79, 5.75], [6.911, 0.429, 13.822], [0.189, 13.363, 10.748], [3.796, 0.176, 11.159], [11.927, 4.107, 5.643], [10.824, 5.187, 9.573], [5.577, 2.297, 8.191], [3.148, 10.85, 11.722], [12.926, 2.423, 2.364], [3.819, 7.349, 2.683], [13.108, 9.799, 0.795]]}}, "run_times": ["melt and quench on a learned NEP in LAMMPS, and an anneal on PET-MAD-S 1.6, 6 runs (100 atoms): 864 to 956 s each on 4 vCPUs (Intel Xeon).", "r²SCAN+rVV10 relaxation in VASP, 6 runs (100 atoms): 684 to 1,559 s each on 16 vCPUs (AMD EPYC).", "r²SCAN response to a field in VASP, 4 runs (100 atoms): 1,944 to 3,808 s each on 16 vCPUs (AMD EPYC).", "r²SCAN+rVV10 force constants in VASP, 4 runs (100 atoms): 450 to 695 s each on 16 vCPUs (AMD EPYC, Intel Xeon).", "r²SCAN+rVV10 elastic constants in VASP, 6 runs (100 atoms): 667 to 1,242 s each on 16 vCPUs (AMD EPYC, Intel Xeon).", "HSE06 levels in VASP, 4 runs (100 atoms): 142 to 264 s each on 16 vCPUs (AMD EPYC, Intel Xeon).", "r²SCAN optical spectrum in VASP, 4 runs (100 atoms): 321 to 595 s each on 16 vCPUs (AMD EPYC, Intel Xeon)."]}